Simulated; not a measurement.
{"formula": "Ge2As2Se5", "space_group": "P-3m1", "property": "orbital make-up of the electronic states", "method": {"name": "r²SCAN+rVV10, with Löwdin's projections of the states", "program": "our DFT code", "known_error": "In our tests on 61 crystals, our DFT code and VASP agreed within 0.05 eV on a centre and 1 point on a share nine times in ten, but another choice of orbitals often changes a share by 10 to 60% of itself, and typically moves a centre by 0.1 eV, or by 0.3 for an early metal's d and 0.7 for a metal's p."}, "notes": ["Our DFT code projects the states on free atoms' orbitals, made orthogonal by Löwdin's method, and our own script averages over energy, so counts and shares are approximate.", "A shell's centre is the mean energy of the middle 80% of its filled states, over all its element's atoms, and its marks are the means around their 10% and 90% points. Its count includes its share of the bonds, so a formally empty shell has one too.", "Energies are from the valence-band top, and states are counted down to −17 eV. A shell may have gaps between its marks, so its centre is a mean and needn't be a level. Weight in a distant band can pull a mark far out, and the centre too.", "The shares of the highest filled and the lowest empty state are means over any states that are degenerate with them. Those within 0.3 eV can differ, since a flatter band nearby can outweigh that state.", "The rest of the states lies in shells that aren't named, such as most elements' outer s, or in no orbital, as between the atoms.", "These states are calculated without spin–orbit coupling, which would split Se 4p."], "caution": "The crystal's structure or ground state is in some doubt; see the notes after the results.", "values": {"filled_shells": {"Ge 4s": {"electrons_per_atom": 1.9, "centre_eV": -7.05, "lower_mark_eV": -11.1, "upper_mark_eV": -0.8}, "Ge 4p": {"electrons_per_atom": 2.0, "centre_eV": null, "lower_mark_eV": null, "upper_mark_eV": -1.7}, "As 4s": {"electrons_per_atom": 1.9, "centre_eV": -10.67, "lower_mark_eV": -14.9, "upper_mark_eV": -2.5}, "As 4p": {"electrons_per_atom": 2.7, "centre_eV": null, "lower_mark_eV": null, "upper_mark_eV": -2.3}, "Se 4p": {"electrons_per_atom": 4.3, "centre_eV": -3.32, "lower_mark_eV": -7.2, "upper_mark_eV": -1.0}}, "shares_within_0.3_eV_of_the_valence_band_top_percent": {"Se 4p": 61, "Ge 4s": 18, "As 4p": 7, "Ge 4p": 5, "As 4s": 4, "the rest": 5}, "shares_within_0.3_eV_of_the_conduction_band_bottom_percent": {"As 4p": 49, "Ge 4p": 19, "Se 4p": 17, "Ge 4s": 1, "the rest": 13}, "shares_of_the_highest_filled_state_percent": {"Se 4p": 47, "Ge 4s": 17, "As 4p": 15, "Ge 4p": 9, "As 4s": 3, "the rest": 9}, "shares_of_the_lowest_empty_state_percent": {"As 4p": 50, "Ge 4p": 23, "Se 4p": 11, "Ge 4s": 1, "the rest": 15}}, "structure": {"cell": {"a": 3.849, "c": 15.819}, "sites": [["Ge", "2d", "1/3", "2/3", 0.1059], ["As", "2c", 0, 0, 0.3195], ["Se", "1a", 0, 0, 0], ["Se", "2d", "1/3", "2/3", 0.408], ["Se", "2d", "1/3", "2/3", 0.7919]], "relaxed_in": "r²SCAN+rVV10", "starting_structure": "a calculated one from the Alexandria database"}, "ground_state": {"method": "r²SCAN+rVV10", "program": "our DFT code", "energy_above_hull_meV_per_atom": 98, "magnetic_order": "none"}, "notes_on_the_results": {"notes": ["Part of Ge 4p lies far down, among the s bands, which pull its lower mark down to −13.5 eV, and can pull its centre too, which comes out at −4.72 eV, so neither is given as a value.", "Part of As 4p lies far down, among the s bands, which pull its lower mark down to −11.2 eV, and can pull its centre too, which comes out at −4.77 eV, so neither is given as a value.", "The remaining notes are on the crystal's structure and ground state.", "At its size, the gap in r²SCAN+rVV10 is typically 20 to 40% too narrow, by our tests, and can be under half the real one."]}, "run_times": {"this_property": ["Our DFT code, r²SCAN+rVV10 single point with density of states (9 atoms, 243 k-points, 1,156-point k-mesh for the density of states): 12 s on 16 vCPUs (AMD EPYC)."]}}